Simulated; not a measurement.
{"property": "migration barrier of a dopant or an impurity", "host": "Nb", "host_structure": "bcc", "guest": "B", "defect": "interstitial B", "definition": "The highest point of the lowest path that was found on which the guest can travel without end in at least one direction, counted from the defect's lowest form (a form is a relaxed local minimum). As for diffusion in equilibrium, the path needn't pass through that form, though a guest that starts there has to get out of it first. The guest may take a host atom's site while that atom stays beside it (within 3.3 Å for the lowest form, unless the path has a lower one, and about 4.7 Å on the way). It leaves out the energy to form the defect, and any trapping at others.", "method": "Plane-wave PAW DFT in our DFT code, on the host's r²SCAN lattice, with the supercell fixed and all atoms free. Forms were relaxed from many starts and joined by climbing-image elastic bands, in r²SCAN at 420 eV, in 128 sites with 2×2×2 k-points. In all it took 14 relaxations and 16 bands in r²SCAN. r²SCAN's barrier is from single points on the deciding structures, at 520 eV with 4×4×4 k-points. It has no spin polarisation. There is no zero-point, thermal, spin–orbit or added dispersion term.", "known_errors": "r²SCAN missed 13 measured barriers of H, C, N and O in elemental metals by 0.18 eV on average (at worst 0.60 too high). No compound was checked. The search can miss a lower form or path. A second one, with other random starts and twice the effort, moved 3 of 97 barriers by over 0.1 eV. VASP, on the same structures, came within 0.02 eV of 18 r²SCAN barriers of closed-shell defects in hosts with a gap, on average, and 0.11 at worst.", "migration_barrier_eV": {"r2SCAN": 0.88}, "r2SCAN_barrier_is_for_travel": "in all three dimensions", "directions": {"about": "These are r²SCAN's as relaxed, and those by extent count from form A. Directions and planes are in the conventional cell, and stand for their equivalents, which together may span more dimensions than one path does. All but the lowest had a lighter search, and so are upper bounds.", "r2SCAN_barriers_by_extent_of_travel_eV": {"in all three dimensions": 0.93}}, "path": {"about": "Structures and energies here are r²SCAN's as relaxed, before the final single points, and energies count from form A. A letter stands for all of a form's copies by symmetry, and a hop may be taken either way. Up to five of the lowest forms are listed, with those on the path. Other atoms than those named may lie well off their sites.", "forms": {"A": {"r2SCAN_energy_eV": 0.0, "is": "B between the sites. Nearest to the guest are 6 Nb at 2.13 to 2.28 Å."}, "B": {"r2SCAN_energy_eV": 0.81, "is": "B between the sites. Nearest to the guest are 2 Nb at 2.08 Å."}}, "hops": [{"hop": 1, "between": ["A", "A"], "largest_moves": "B by 1.6 Å", "r2SCAN_energies_along_it_eV": [0.0, 0.41, 0.93, 0.59, 0.15, 0.0], "is_the_highest": true}], "a_sequence_of_hops_that_repeats": [1], "at_the_highest_saddle": "Nearest to the guest are 4 Nb at 2.15 Å."}, "r2SCAN_as_relaxed_by_sites_in_the_supercell_eV": {"128": 0.93}, "structures": {"about": "The cells are the host's r²SCAN ones. The atoms are those within 4.5 Å of the guest, in Å from it, as r²SCAN relaxed them. The saddle needn't lie beside the lowest form.", "space_group": "Im-3m (229)", "conventional_cell_ang": [[3.303, 0.0, 0.0], [0.0, 3.303, 0.0], [0.0, 0.0, 3.303]], "supercell_ang": [[0.0, 13.213, 0.0], [13.213, 0.0, 0.0], [0.0, 0.0, -13.213]], "lowest_form": ["B 0.00 0.00 0.00", "Nb 0.00 -2.13 0.00", "Nb 0.00 2.13 0.00", "Nb 1.61 0.00 1.61", "Nb -1.61 0.00 1.61", "Nb 1.61 0.00 -1.61", "Nb -1.61 0.00 -1.61", "Nb 3.29 -1.65 0.00", "Nb 0.00 -1.65 -3.29", "Nb -3.29 -1.65 0.00", "Nb 0.00 1.66 -3.29", "Nb 0.00 -1.65 3.29", "Nb -3.29 1.66 0.00", "Nb 3.29 1.66 0.00", "Nb 0.00 1.66 3.29", "Nb 1.71 -3.39 -1.71", "Nb -1.71 -3.39 -1.71", "Nb -1.71 3.39 -1.71", "Nb 1.71 3.39 -1.71", "Nb 1.71 -3.39 1.71", "Nb -1.71 -3.39 1.71", "Nb -1.71 3.39 1.71", "Nb 1.71 3.39 1.71"], "highest_saddle": ["B 0.00 0.00 0.00", "Nb -1.97 0.00 -0.87", "Nb 0.00 1.97 0.87", "Nb 0.00 -1.97 0.87", "Nb 1.97 0.00 -0.87", "Nb 0.00 -1.60 -2.35", "Nb 1.60 0.00 2.35", "Nb -1.60 0.00 2.35", "Nb 0.00 1.60 -2.35", "Nb -3.36 1.69 0.83", "Nb -3.36 -1.69 0.83", "Nb -1.69 -3.36 -0.83", "Nb 1.69 -3.36 -0.83", "Nb -1.69 3.36 -0.83", "Nb 3.36 -1.69 0.83", "Nb 3.36 1.69 0.83", "Nb 1.69 3.36 -0.83", "Nb 0.00 -1.64 4.09", "Nb 0.00 1.64 4.09", "Nb 1.64 0.00 -4.09", "Nb -1.64 0.00 -4.09"]}, "warnings_in_any_run_including_those_set_aside": {"cutoff_below_recommended": "The cutoff of 420 eV is below the recommended 500 eV.", "neb_end_point": "The first end point is at least 0.780 eV higher than another geometry on the same side of the energy maximum, so the barrier from this end point is underestimated."}, "run_times": ["a stretch of the search, which is many r²SCAN relaxations and elastic bands, in our DFT code, 2 runs (129 atoms): 5,460 to 6,211 s each on 32 vCPUs (AMD EPYC).", "r²SCAN single point, at the higher cutoff and on the finer mesh, in our DFT code, 3 runs (129 atoms): 480 to 515 s each on 16 vCPUs (AMD EPYC)."]}